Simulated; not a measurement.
{"formula": "Nb3Cl8", "space_group": "P-3m1", "property": "band gap and magnetic moments under pressure", "method": {"name": "r²SCAN+rVV10, from cells of slightly less and more volume with the shape and atoms relaxed, at 0 K", "program": "dft", "known_error": "In our tests of r²SCAN on nine mostly stiff crystals without moments, the gap's dE/d ln V was on average 1.0 eV from the measured one and its dE/dP 7 meV per GPa, though a soft crystal's error per GPa can be many times that, and those tests say nothing of a magnet's slopes."}, "notes": ["Its molecules, chains or layers are only weakly bound to one another, so the modulus, and any slope per GPa, is rough.", "The remaining notes are on the crystal's structure and ground state.", "r²SCAN+rVV10 can choose the wrong magnetic order, or give one to a crystal that really has none."], "caution": "Some of these results are doubtful; see the notes after them.", "structure": {"cell": {"a": 6.74, "c": 12.266}, "sites": [["Nb", "6i", 0.4714, 0.5286, 0.2465], ["Cl", "2d", "1/3", "2/3", 0.0971], ["Cl", "2d", "1/3", "2/3", 0.6437], ["Cl", "6i", 0.1643, 0.8357, 0.8636], ["Cl", "6i", 0.168, 0.832, 0.3804]], "relaxed_in": "r²SCAN+rVV10", "starting_structure": "a calculated one from the Materials Project"}, "values": {"gap_slope_with_pressure_meV_per_GPa": -12.7, "gap_slope_with_log_volume_eV": 0.35, "least_direct_gap_slope_with_log_volume_eV": 0.25, "log_moment_slope_with_log_volume": 0.15, "hydrostatic_bulk_modulus_GPa": 27.7}, "ground_state": {"method": "r²SCAN+rVV10", "program": "dft", "energy_above_hull_meV_per_atom": 0, "band_gap_eV": 0.5, "magnetic_order": "antiferromagnetic", "kind_of_order_is_decided_in_this_method": false}, "notes_on_the_results": {"notes": ["With 2% less and more volume (steps of 0.02 in ln V), and the shape and atoms relaxed, in the same magnetic order, the pressure changes by +0.62 and −0.49 GPa, which is a bulk modulus of 27.7 GPa. Each 1% of volume changes a by 0.13% and c by 0.73%.", "The r²SCAN+rVV10 gap changes by −8 meV when squeezed and by +6 meV when stretched, so dE/d ln V is 0.35 eV and dE/dP is −12.7 meV per GPa.", "The least direct gap changes by −5 meV when squeezed and by +5 meV when stretched, so its dE/d ln V is 0.25 eV and its dE/dP is −8.9 meV per GPa.", "The integral of the spin density's size, which is 0.11 μB per atom, changes by −0.31% when squeezed and by +0.29% when stretched, so d ln m/d ln V is 0.15.", "A slope of under 1 eV in the volume is within the method's error, so even its sign is unsure.", "The remaining notes are on the crystal's structure and ground state.", "The magnetic order is undecided, since the lowest states are too close to rank with confidence.", "The gap depends on the order: in r²SCAN+rVV10 and on the same k-points, another state, with a net moment of 1.0 μB per formula unit, has a gap that is 0.12 eV narrower.", "In r²SCAN+rVV10, a gap as narrow as this crystal's is often half the real one, or less."]}, "run_times": {"this_property": ["r²SCAN+rVV10 relaxation in a fixed cell, 5 runs (22 atoms, 108 k-points, spin-polarised): from 22 s (1 step) to 67 s (5 steps) on 16 vCPUs (AMD EPYC), summing to 3.9 min.", "r²SCAN+rVV10 single point with band energies, 3 runs (22 atoms, 108 k-points, bands at 45 k-points, spin-polarised): 41 to 50 s each on 16 vCPUs (AMD EPYC), summing to 2.2 min.", "Together these used 97 vCPU-minutes."]}}